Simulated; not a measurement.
{"formula": "Sr3FeSbO7", "space_group": "I4mm", "property": "effective masses", "method": {"name": "r²SCAN+U without spin–orbit coupling or phonons, as the bare bands' conductivity masses, averaged over each edge's carriers at 300 K", "program": "The DFT code and BoltzTraP2 26.3.1", "known_error": "We have no test on magnets, whose masses depend strongly on the functional and the U."}, "notes": ["A carrier's mass is the harmonic mean over directions.", "The distance to the next band is the least at one k-point, among the states within 0.1 eV of the edge.", "The moments are held in their order, which a real crystal may have lost at 300 K. Another order, even of nearly the same energy, can halve or double a heavy mass.", "Values are capped at 50 mₑ. A heavier mass is only rough, and the interpolation's noise can make it far too light.", "These masses can depend strongly on the U, and with the same U two codes differed by a quarter in one of our tests. Real carriers in such a crystal may hop as small polarons, which are left out.", "The remaining notes are on the crystal's structure and ground state.", "In our tests on oxides, the gap in r²SCAN with a U missed measured ones by 0.5 eV on average, and was about as often too wide as too narrow.", "r²SCAN+U can choose the wrong magnetic order, or give one to a crystal that really has none."], "values": {"electron_mass_mₑ": 0.65, "electron_masses_by_direction_mₑ": {"in the ab plane": 0.53, "along c": 1.3}, "electron_density_of_states_mass_mₑ": 0.66, "effective_density_of_conduction_states_at_300_K_per_cm3": 1.3e+19, "distance_to_the_next_conduction_band_of_its_spin_eV": 1.01, "hole_mass_mₑ": 0.92, "hole_masses_by_direction_mₑ": {"in the ab plane": 0.61, "along c": "over 50"}, "hole_density_of_states_mass_mₑ": 2.9, "effective_density_of_valence_states_at_300_K_per_cm3": 1.3e+20, "distance_to_the_next_valence_band_of_its_spin_eV": 0.66}, "structure": {"cell": {"a": 3.942, "c": 21.156}, "sites": [["Sr", "2a", 0, 0, 0], ["Sr", "2a", 0, 0, 0.1647], ["Sr", "2a", 0, 0, 0.3718], ["Fe", "2a", 0, 0, 0.5752], ["Sb", "2a", 0, 0, 0.7806], ["O", "2a", 0, 0, 0.4826], ["O", "2a", 0, 0, 0.6905], ["O", "2a", 0, 0, 0.8748], ["O", "4b", 0, 0.5, 0.085], ["O", "4b", 0, 0.5, 0.2858]], "relaxed_in": "r²SCAN+U (U = 2.5 eV on Fe)", "starting_structure": "a calculated one, made by putting other elements into a structure from the Materials Project or the Crystallography Open Database and relaxing it with the learned potential PET-OMat"}, "ground_state": {"method": "r²SCAN+U", "program": "dft", "energy_above_hull_meV_per_atom": 36, "magnetic_order": "antiferromagnetic"}, "notes_on_the_results": {"notes": ["Holes: 0.61 mₑ in the ab plane and over 100000 along c, with a harmonic mean of 0.92. Their density-of-states mass, with all bands and valleys, is 2.94 mₑ. At the edge's own wavevector, the next band of its spin lies 0.77 eV lower. Among the states within 0.1 eV of the edge, that vertical distance falls to about 0.66 eV.", "The magnetic cell is twice as large as the crystal's primitive cell. That folds the bands, so the next band can be the same one, brought from another wavevector."]}, "run_times": {"this_property": ["r²SCAN+U single point with band energies, 6 runs (24 atoms, 128 k-points, spin-polarised): from 30 s (bands at 1 k-point) to 2.8 min (bands at 320 k-points) on 16 vCPUs (AMD EPYC), summing to 10 min.", "BoltzTraP2, band interpolation and Boltzmann transport (24 atoms, 4 bands, 450 irreducible k-points): 3 s on 4 vCPUs (AMD EPYC).", "Together these used 2.7 vCPU-hours."]}}